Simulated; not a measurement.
{"formula": "Ba9Ge4O", "space_group": "I4/m", "property": "Seebeck coefficient against doping and temperature", "of": {"carriers": "electrons"}, "method": {"name": "Boltzmann equation at a constant relaxation time, on HSE06's bands with spin–orbit coupling, as our own script fitted them to its levels and r²SCAN's", "program": "The DFT code and BoltzTraP2 26.3.1", "known_error": "In our tests on 16 doped crystals with gaps under 1 eV in r²SCAN, it missed 66 measured coefficients by 20 μV/K in the median, and nine in ten by under 70. Our checks add no k-points between the lines that a note describes, so a value can occasionally be off by several times what they show, above all where many bands cross near an edge, as in a supercell."}, "notes": ["The undoped values hang on the gap, and the coefficient above all on the assumption that electrons and holes have the same relaxation time. At 300 K they hold only for a perfect crystal, since a real one's defects can outnumber so few carriers.", "Each mass is that of one parabolic band with as many electrons and the same conductivity or Seebeck coefficient. Those are of the electrons alone, and count the undoped crystal's own among them.", "The values without an axis are for grains of all orientations side by side.", "While one sign of carrier conducts, the coefficient depends on how the relaxation time changes with energy, and not on its length. The second set of values has scattering in proportion to the density of states, which in doped crystals missed measurements by more, nearly always falling short, and sometimes had the wrong sign.", "Doping only moves the Fermi level in the static crystal's bands, which is crude at 10²¹ per cm³. Phonon drag and polarons are left out, and whether the crystal can be so doped or so heated isn't calculated."], "caution": "The crystal's structure or ground state is in some doubt; see the notes after the results.", "values": {"net_doping_per_cm3": [1e+18, 1e+19, 1e+20, 1e+21], "seebeck_coefficient_microvolt_per_K": {"300 K": [-295, -154, -86, -28], "600 K": [-316, -287, -154, -56], "900 K": [-195, -238, -207, -82]}, "seebeck_coefficient_with_scattering_by_density_of_states_microvolt_per_K": {"300 K": [-209, -42, -9, 36], "600 K": [-273, -143, -21, 37], "900 K": [-198, -176, -67, 26]}, "seebeck_coefficient_by_axis_microvolt_per_K": {"a": {"300 K": [-290, -145, -82, -33], "600 K": [-326, -278, -150, -62], "900 K": [-216, -250, -207, -88]}, "c": {"300 K": [-315, -184, -96, -17], "600 K": [-290, -311, -162, -42], "900 K": [-147, -211, -208, -69]}}, "conductivity_over_relaxation_time_1e18_per_ohm_m_s": {"300 K": [0.14, 1.1, 7.1, 31], "600 K": [0.18, 0.81, 5.9, 28], "900 K": [0.9, 1.1, 4.6, 24]}, "conductivity_over_relaxation_time_by_axis_1e18_per_ohm_m_s": {"a": {"300 K": [0.16, 1.3, 7.3, 32], "600 K": [0.19, 0.89, 6.2, 29], "900 K": [0.93, 1.2, 4.8, 25]}, "c": {"300 K": [0.084, 0.75, 6.6, 28], "600 K": [0.15, 0.65, 5.5, 24], "900 K": [0.84, 1.0, 4.2, 21]}}, "undoped_seebeck_coefficient_microvolt_per_K": {"300 K": -454, "600 K": -255, "900 K": -188}, "undoped_seebeck_coefficient_with_scattering_by_density_of_states_microvolt_per_K": {"300 K": -640, "600 K": -300, "900 K": -200}, "undoped_seebeck_coefficient_by_axis_microvolt_per_K": {"a": {"300 K": -514, "600 K": -280, "900 K": -210}, "c": {"300 K": -256, "600 K": -192, "900 K": -138}}, "undoped_conductivity_over_relaxation_time_1e18_per_ohm_m_s": {"300 K": 0.00097, "600 K": 0.14, "900 K": 0.88}, "undoped_conductivity_over_relaxation_time_by_axis_1e18_per_ohm_m_s": {"a": {"300 K": 0.0011, "600 K": 0.15, "900 K": 0.91}, "c": {"300 K": 0.00068, "600 K": 0.12, "900 K": 0.83}}, "undoped_carriers_of_each_sign_per_cm3": {"300 K": 5800000000000000.0, "600 K": 1.3e+18, "900 K": 1.3e+19}, "fermi_level_above_the_conduction_band_bottom_eV": {"300 K": [-0.01, 0.07, 0.18, 0.4], "600 K": [-0.09, 0.0, 0.15, 0.37], "900 K": [-0.08, -0.06, 0.09, 0.34]}, "conductivity_mass_in_electron_masses": {"300 K": [0.21, 0.25, 0.4, 0.92], "600 K": [0.34, 0.36, 0.47, 1.0], "900 K": [0.53, 0.54, 0.62, 1.2]}, "seebeck_mass_in_electron_masses": {"300 K": [0.21, 0.29, 0.65, 0.93], "600 K": [0.44, 0.48, 0.68, 0.95], "900 K": [0.67, 0.67, 0.77, 0.96]}, "highest_power_factor_over_relaxation_time_1e10_W_per_m_K2_s": {"300 K": 5.3, "600 K": 15, "900 K": 23}, "doping_at_that_power_factor_per_cm3": {"300 K": 9e+19, "600 K": 2e+20, "900 K": 3e+20}, "seebeck_coefficient_at_that_power_factor_microvolt_per_K": {"300 K": -89, "600 K": -129, "900 K": -149}, "with_a_coefficient_of_at_least_100_microvolt_per_K": {"highest_power_factor_over_relaxation_time_1e10_W_per_m_K2_s": {"300 K": 5.1}, "doping_at_that_power_factor_per_cm3": {"300 K": 7e+19}, "seebeck_coefficient_at_that_power_factor_microvolt_per_K": {"300 K": -101}}, "gap_of_these_bands_eV": 0.39}, "structure": {"cell": {"a": 13.491, "c": 5.591}, "sites": [["Ba", "2a", 0, 0, 0], ["Ba", "8h", 0.1204, 0.3543, 0], ["Ba", "8h", 0.3289, 0.607, 0], ["Ge", "8h", 0.0993, 0.7559, 0], ["O", "2b", 0, 0, 0.5]], "relaxed_in": "r²SCAN", "starting_structure": "a calculated one, made by putting other elements into a structure from the Materials Project or the Crystallography Open Database and relaxing it with the learned potential PET-OMat"}, "ground_state": {"method": "r²SCAN", "program": "dft", "energy_above_hull_meV_per_atom": 31, "magnetic_order": "none"}, "notes_on_the_results": {"notes": ["The bands are r²SCAN's, corrected by a fit to HSE06's own levels at 36 k-points. Near the edges the fit misses a point that is left out of it by about 7 meV, on average.", "The bands have a gap of 0.39 eV, against a gap of 0.32 eV in r²SCAN with spin–orbit coupling. HSE06 was made self-consistent on a thin k-mesh, which can widen a narrow gap by about 0.05 eV.", "Within 0.3 eV of their bottom, the conduction bands have minima at Γ (one valley) and at a point near k = (1, 0, 0.17) (2 valleys, 0.11 eV higher). Here k is in the reciprocal axes of the conventional cell. Valleys with a barrier of under 15 meV between them count as one. Where two bands cross, the interpolation can make the crossing look like a valley.", "The sums count the calculated bands' states within 1.2 eV of the band edges, with BoltzTraP2's limit on the Fermi function's argument (fd._FD_XMAX) set to 60. For the second set, our script finds the mean squared velocity at each energy in bins of 0.005 meV, on up to eight randomly shifted k-meshes.", "BoltzTraP2 interpolated the bands from 463 k-points that symmetry leaves distinct, and misses further points near the edges by about 2 meV. The crystal's lattice planes lie up to 9.5 Å apart, so each k-point near a band edge was put on a line of 12 across the zone, at right angles to those planes. As a check, the sums were repeated with lines of half as many, with other random shifts. That changes the given tables of Seebeck coefficients and conductivities by 2% or less, with a coefficient's size taken as at least 86 μV/K and at most 500.", "The undoped crystal's own electrons and holes change the coefficient by 10 μV/K or more up to 10¹⁸ per cm³ at 600 K and up to 10¹⁹ at 900 K, and the second set's often at heavier doping and lower temperature too. Those values hang on the gap, and on giving electrons and holes the same relaxation time.", "The highest power factor is sought among the dopings of 10¹⁷ to 10²¹ per cm³ that give the coefficient the carriers' own sign, and leave the Fermi level within 0.5 eV of the gap. At 300 K its coefficient is under 100 μV/K in size, so the carriers' own conduction of heat would leave a poor thermoelectric.", "The remaining notes are on the crystal's structure and ground state.", "In r²SCAN, a gap as narrow as this crystal's is often half the real one, or less."]}, "run_times": {"this_property": ["r²SCAN+SOC single point with band energies, 12 runs (14 atoms, 48 k-points): from 13 s (bands at 3 k-points) to 2.3 min (bands at 84 k-points) on 16 vCPUs, summing to 11 min.", "Gaussian-process model of a hybrid's correction to the bands, 3 runs: 1 to 2 s each on 4 vCPUs, summing to 4 s.", "HSE06+SOC single point with band energies, 5 runs (14 atoms, 3×3×3 k-mesh, bands at 6 k-points, light settings): 2.4 to 2.9 min each on 32 vCPUs (AMD EPYC), summing to 13 min.", "BoltzTraP2, band interpolation and Boltzmann transport, 2 runs (14 atoms, 16 bands): 20 s (463 irreducible k-points) and 20 s (292 irreducible k-points) on 4 vCPUs (AMD EPYC).", "BoltzTraP2, band interpolation and search for valleys (14 atoms, 16 bands, 132 irreducible k-points): 5 s on 4 vCPUs (AMD EPYC).", "Together these used 10 vCPU-hours."]}}